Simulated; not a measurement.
{"formula": "Cs3NaMn2Cl9", "space_group": "P-3m1", "property": "Bader charges", "method": {"name": "r²SCAN+U+rVV10 (U = 1.7 eV on Mn), with Bader's analysis of the density", "program": "our DFT code", "known_error": "In our tests on over 100 crystals, our DFT code's and VASP's mean charges of an element differed by 0.01 e in the median, and by about 0.3 e at most, in perchlorates, where our DFT code's match a calculation with all the electrons."}, "notes": ["A Bader charge is not an oxidation state: in a salt it's usually smaller, and in an alloy it also counts how the atoms share the space.", "Our own script averages the atoms' charges, and gives any maximum of the density on a bond between two like atoms of a non-metal or metalloid to those atoms.", "Electrons between the atoms, as in an electride, count as an atom's unless the density has a maximum there.", "The remaining notes are on the crystal's structure and ground state.", "r²SCAN+U+rVV10 can choose the wrong magnetic order, or give one to a crystal that really has none."], "caution": "The crystal's structure or ground state is in some doubt; see the notes after the results.", "values": {"mean_charges_e": {"Cs": 0.87, "Na": 0.88, "Mn": 1.54, "Cl": -0.73}, "mean_basin_volumes_Å3": {"Cs": 34.9, "Na": 8.6, "Mn": 10.4, "Cl": 29.5}}, "structure": {"cell": {"a": 7.201, "c": 8.896}, "sites": [["Cs", "1a", 0, 0, 0], ["Cs", "2d", "1/3", "2/3", 0.3412], ["Na", "1b", 0, 0, 0.5], ["Mn", "2d", "1/3", "2/3", 0.8343], ["Cl", "3e", 0.5, 0, 0], ["Cl", "6i", 0.1734, 0.8266, 0.683]], "relaxed_in": "r²SCAN+U+rVV10 (U = 1.7 eV on Mn)", "starting_structure": "a calculated one from the Alexandria database"}, "ground_state": {"method": "r²SCAN+U+rVV10", "program": "our DFT code", "energy_above_hull_meV_per_atom": 0, "magnetic_order": "ferromagnetic", "kind_of_order_is_decided_in_this_method": false}, "notes_on_the_results": {"notes": ["The remaining notes are on the crystal's structure and ground state.", "The magnetic order is undecided, since the lowest states are too close to rank with confidence.", "The Mn ions lie on a symmetry axis and, by a rough count from the net moment, may have their d level partly filled, and no run started from a Jahn–Teller distortion that alternates from ion to ion. So r²SCAN+U+rVV10 could have missed a gap that needs such a distortion, or an order of the orbitals or charges.", "The ground state's Fermi level lies about 0.2 eV below a gap of about 3.3 eV, with 1 hole between them for every 15 atoms.", "The crystal comes out as a metal with its U, which suits insulators: a U favours moments, and an order of charges or orbitals that would open a gap can be missed."]}, "run_times": {"this_property": ["Our DFT code, r²SCAN+U+rVV10 single point with Bader charges (15 atoms, 288 k-points, spin-polarised): 92 s on 16 vCPUs (Intel Xeon)."]}}